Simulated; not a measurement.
{"subject": "Segregation of C to the coincidence interface of Ir(111) with N-terminated wurtzite AlN(000-1)", "series": ["Guests at the coincidence interface of Ir(111) with N-terminated wurtzite AlN(000-1), in which the guest changes", "C at the interfaces of Ir (fcc), in which the other material or the faces that meet changes"], "method": "Plane-wave PAW r²SCAN, at a cutoff of 570 eV, with no spin–orbit coupling, zero-point energy or entropy. The periodic cell has 141 sites and one guest for every 0.77 nm² of the interface, 9.4 Å from its images. Its size is fixed, and its second interface, whose atoms are held, is 13.2 Å away across the Ir. The learned potential PET-MAD proposed forms at the interface from 48 starts. r²SCAN relaxed 7 of those forms, mostly the likeliest to be lowest. The perfect crystal, in a cell of 108 sites, was searched likewise. The starts had the guest both on sites and in holes, and an atom that it replaces goes to the perfect crystal. A guest beside a vacancy wasn't tried, and a large one may lie lower there. Nor was it tried on the sites of the AlN or inside that, where it may lie lower. Relaxations ran to 0.015 eV/Å, looser than the program's default, on 6 k-points with a Gaussian smearing of 0.25 eV. Each energy is a single point on 31 k-points, at a smearing of 0.15 eV, with a search for lower electronic states, extrapolated to no smearing. In those the program solves a few k-points and interpolates to the rest, which isn't its default, and the search's trials take a coarser mesh. The other cells' meshes are about as dense. The other methods are such single points on r²SCAN's lowest structures, scaled to their own volume of Ir: PBEsol (480 eV, lengths × 0.9959) and RPBE (480 eV, lengths × 1.011). Neighbours are an element's atoms up to 1.25 times as far as its nearest. A segregation energy is a form's energy less that of the guest's lowest form in the perfect crystal, so a negative one means that the interface binds it. Whether the guest would dissolve or precipitate isn't tested.", "known_errors": "In our tests on 6 cases at interfaces, twice the area moved the lowest segregation energy by 0.04 eV on average (8% of the mean size, and at most 0.11 eV), and the change in the work of separation by 0.07 eV on average (8% of the mean size, and at most 0.18 eV). Harder searches on other potentials found a form over 0.05 eV lower, in the bulk or at the interface, in none of 20 random cases, and on the faces in 4 of 20. None of those tests had a compound wire or SiO2. ", "lab_check": "Too few measurements could be compared to pass or fail our segregation energies at interfaces. Against the only one, a loosely measured enthalpy at Al's interface with Al₂O₃, r²SCAN bound the guest too weakly, by 57% of the measured size.", "clean_interface": {"method": "r²SCAN", "surface_cells_of_wire_and_partner": [4, 3], "angle_between_their_shortest_lattice_vectors_deg": 30.0, "wire_strain_percent": 0, "partner_principal_strains_percent": [1.0, 1.0], "wire_thickness_A": 13.2, "partner_thickness_A": 10.2, "wire_atoms_in_a_full_layer": 12, "wire_atoms_added_at_the_interface": -3, "wires_outer_layers": [{"atoms": 9, "spacing_from_the_partners_first_layer_A": 2.0}], "pairs_across_the_interface": {"Ir-Al": {"shortest_A": 3.0, "within_3.14_A": {"pairs_per_nm2": 23.4, "mean_A": 3.01}}, "Ir-N": {"shortest_A": 2.09, "within_2.54_A": {"pairs_per_nm2": 11.7, "mean_A": 2.09}}}, "work_of_separation_J_m2": 4.18, "parted_face": "The faces keep the interface's own arrangement or number of atoms, so they aren't both perfect.", "work_of_adhesion_against_a_perfect_face_J_m2": 3.05, "work_of_parting_one_layer_within_the_wire_J_m2": 5.05, "found_by": "learned potentials' searches over translations and the number of the wire's atoms, with the lowest forms relaxed in r²SCAN. The orientation and termination were chosen, and the interface was kept sharp."}, "in_the_perfect_crystal": [{"form": "interstitial", "r²SCAN": {"nearest_site_of_the_clean_cell_A": 1.92, "guest_to_neighbours_A": {"Ir": [2.03, 2.03, 2.03, 2.03, 2.03, 2.03]}, "guest_Voronoi_volume_A3": 8.4, "largest_move_of_the_host_A": 0.11, "guest_Bader_charge_e": -0.67}}, {"form": "off its site, with one Ir site left empty 1.9 Å away", "r²SCAN": {"site_without_the_guest": {"neighbours": "12 Ir at a mean 2.72 Å", "Voronoi_volume_A3": 14.2}, "guest_off_that_site_A": 1.86, "guest_to_neighbours_A": {"Ir": [1.99, 1.99, 1.99, 1.99, 2.05]}, "guest_Voronoi_volume_A3": 11.3, "largest_move_of_the_host_A": 0.08, "guest_Bader_charge_e": -0.59, "above_the_lowest_eV": 0.56}}], "at_the_interface": [{"form": "interstitial, 1.3 Å from the plane", "such_places_per_nm2": 11.72, "r²SCAN": {"nearest_site_of_the_clean_cell_A": 1.68, "guest_to_neighbours_A": {"Ir": [1.91, 2.0, 2.01, 2.02]}, "guest_Voronoi_volume_A3": 11.8, "largest_move_of_the_host_A": 0.25, "guest_Bader_charge_e": -0.44, "segregation_energy_eV": -1.71}}, {"form": "interstitial, 1.9 Å from the plane", "such_places_per_nm2": 11.72, "r²SCAN": {"nearest_site_of_the_clean_cell_A": 1.73, "guest_to_neighbours_A": {"Ir": [1.9, 1.97, 1.98, 2.09, 2.18]}, "guest_Voronoi_volume_A3": 11.2, "largest_move_of_the_host_A": 0.17, "guest_Bader_charge_e": -0.55, "segregation_energy_eV": -1.28}}, {"form": "interstitial, 1.4 Å from the plane", "such_places_per_nm2": 11.72, "r²SCAN": {"nearest_site_of_the_clean_cell_A": 1.19, "guest_to_neighbours_A": {"Ir": [1.9, 1.96, 2.09, 2.11, 2.34]}, "guest_Voronoi_volume_A3": 11.2, "largest_move_of_the_host_A": 0.88, "guest_Bader_charge_e": -0.54, "segregation_energy_eV": -1.23}}, {"form": "interstitial, 2.0 Å from the plane", "such_places_per_nm2": 3.91, "r²SCAN": {"nearest_site_of_the_clean_cell_A": 1.87, "guest_to_neighbours_A": {"Ir": [2.0, 2.0, 2.0, 2.06, 2.06, 2.07]}, "guest_Voronoi_volume_A3": 8.4, "largest_move_of_the_host_A": 0.14, "guest_Bader_charge_e": -0.68, "segregation_energy_eV": -1.18}}, {"form": "interstitial, 1.2 Å from the plane", "such_places_per_nm2": 11.72, "r²SCAN": {"nearest_site_of_the_clean_cell_A": 1.86, "guest_to_neighbours_A": {"Ir": [1.94, 1.97, 2.0, 2.02]}, "guest_Voronoi_volume_A3": 10.1, "largest_move_of_the_host_A": 1.53, "guest_Bader_charge_e": -0.44, "segregation_energy_eV": -0.93}}, {"form": "in place of Ir, 0.6 Å from the plane (the roomiest site)", "such_places_per_nm2": 11.72, "r²SCAN": {"site_without_the_guest": {"neighbours": "1 N at a mean 2.09 Å and 7 Ir at a mean 2.71 Å", "Voronoi_volume_A3": 15.9}, "guest_off_that_site_A": 1.19, "guest_to_neighbours_A": {"N": [1.38]}, "guest_Voronoi_volume_A3": 12.7, "largest_move_of_the_host_A": 0.71, "guest_Bader_charge_e": 0.18, "segregation_energy_eV": -0.82}}], "lowest_form": {"segregation_energy_eV": {"r²SCAN": -1.71, "PBEsol": -1.57, "RPBE": -1.45}, "agreement": "The methods agree on the sign. In r²SCAN, PBEsol and RPBE the interface binds the guest. They span 0.26 eV, or 15% of the largest."}, "cohesion": {"method": "The cell is parted between its two materials by 13 Å of vacuum, with a dipole correction, and relaxed. The change in the work of separation is the guest's energy on the faces less that in its lowest form at the interface (Rice and Wang's measure), so a positive one strengthens it and a negative one embrittles it. This is ideal brittle parting, with no plasticity, and it matters only as far as the guest gathers there. r²SCAN relaxed 7 of the potential's forms on the faces. The two materials stay joined at the cell's second interface.", "lab_check": "This sort missed its lab check, of the sign of a guest's effect on adhesion. With the guest in the lowest form that counted on either face, r²SCAN (in some cases r²SCAN+rVV10) had the right sign in 12 of 13 cases where it lowers a measured adhesion, and in 6 of 11 where it raises one (3 of 11 before we found values on oxides' faces unsound, and stopped counting them). With the guest kept on the wire's face those were 9 of 13 and 9 of 11. Most of the measurements are loose, and a bare face can be far more reactive than a real one.", "doubts": ["Some of these results are doubtful; see the notes after them."], "with_the_guest_on_the_face_of_the_wire": {"form": "added, 1.0 Å beyond the outermost plane of the face of Ir", "r²SCAN": {"guest_to_neighbours_A": {"Ir": [1.93, 1.93, 1.93]}, "largest_move_of_the_host_A": 0.18, "guest_Bader_charge_e": -0.59, "change_in_work_function_eV": 0.24, "segregation_energy_eV": -3.56}, "change_in_work_of_separation_eV_per_guest": {"r²SCAN": -1.85, "PBEsol": -1.8, "RPBE": -1.78}, "at_this_coverage": {"r²SCAN": {"J_m2": -0.39, "percent_of_the_clean_work": -9.2}}, "agreement": "The methods agree on the sign. In r²SCAN, PBEsol and RPBE it lowers the work of separation of the interface. They span 0.07 eV, or 4% of the largest."}, "with_the_guest_on_the_face_of_the_other_material": {"form": "added, 0.3 Å beyond the outermost plane of the face of AlN", "r²SCAN": {"guest_to_neighbours_A": {"N": [1.34, 1.43, 1.43]}, "largest_move_of_the_host_A": 0.73, "guest_Bader_charge_e": 1.16, "change_in_work_function_eV": 0.47, "segregation_energy_eV": -3.49}, "at_this_coverage": {"r²SCAN": {"J_m2": -0.37, "percent_of_the_clean_work": -8.9}}}, "notes_on_the_results": {"doubts": ["In r²SCAN, PBEsol and RPBE, on the faces, the cell without the guest is magnetic, and the guest can change its moments.", "So its faces are metastable, and the value of a guest that disturbs them is unsure by up to about 1.0 eV."]}}, "structure": {"about": "The lowest form at the interface, relaxed in r²SCAN, in Å, from the guest outwards. The interface is normal to z.", "cell": [[8.156, 4.709, 0.0], [-8.156, 4.709, 0.0], [0.0, 0.0, 23.453]], "atoms": "C 0.00 0.00 0.00; Ir -1.06 -1.55 0.34; Ir 1.80 -0.82 0.30; Ir -1.62 1.14 0.32; Ir 0.55 -0.30 -1.92; N 1.53 -0.43 2.35; Ir -2.18 -0.36 -1.86; N -1.23 1.16 2.37; Ir -0.76 2.05 -1.93; Al 0.61 1.17 2.78; N -1.22 -1.97 2.35; Ir 1.96 1.99 -1.90; Ir -0.77 -2.80 -1.88; Al 0.59 -1.98 2.85; Al -2.13 -0.40 2.88; Ir 0.83 -3.55 0.28; Ir 1.81 3.30 0.28; Ir -3.65 -0.96 0.29; Ir 3.57 1.22 0.28; Ir 1.96 -2.68 -1.84; Ir 3.33 -0.36 -1.83; Ir -0.90 3.77 0.28; N 1.51 2.77 2.28; Ir -0.78 0.41 -4.11; Al 3.32 -0.41 2.85; Ir -3.49 1.97 -1.88; N 1.46 -3.54 2.27; Al -2.12 2.73 2.84; N -3.92 -0.42 2.28; Ir 1.96 0.43 -4.10; Ir 0.59 -1.95 -4.10; Ir 0.60 4.34 -1.85; Ir -3.46 -2.69 -1.88; Ir 4.58 -1.39 0.27; N 0.60 1.18 4.70; N 4.18 1.16 2.28; Ir 0.60 2.77 -4.12; Ir -2.13 -1.94 -4.10; Al 3.31 2.74 2.83; N 0.59 -1.97 4.74; N 4.25 -1.95 2.25; Al 0.60 4.31 2.85; N -2.13 -0.40 4.76; Ir -4.88 -0.33 -1.85; Ir -2.13 2.77 -4.10; Ir -3.49 0.42 -4.09; Al 1.50 -0.39 5.29; Al -1.21 1.18 5.29; Ir 3.31 -1.94 -4.08; Al -4.84 1.18 2.72; Al -1.22 -1.98 5.29; N 3.32 -0.40 4.74; N -2.13 2.75 4.73; Ir 3.31 2.77 -4.10; Al 1.51 2.74 5.30; Ir 4.67 0.42 -4.09; Ir 5.98 -0.35 -1.85; N 3.31 2.74 4.72; N 0.59 4.32 4.74; Ir -0.76 -1.15 -6.30; Ir 0.59 1.20 -6.33; Al 1.51 -3.53 5.29; Al -3.95 -0.39 5.29; Ir 1.96 -1.17 -6.30; Al 6.02 1.15 2.77; Ir -2.14 1.20 -6.30; N -4.84 1.18 4.66; Al 4.22 1.18 5.30; Al 4.22 -1.97 5.29; Ir 3.30 1.20 -6.30; Ir 0.58 -3.51 -6.31; Ir -0.77 3.54 -6.31; Ir -3.49 -1.17 -6.31; N 6.96 -0.43 2.29; N 1.49 -0.39 7.19; N -1.22 1.19 7.19; Ir -6.21 0.43 -4.08; Ir 1.96 3.56 -6.30; N -1.21 -1.96 7.19; N 6.03 1.17 4.69; N 1.51 2.75 7.19; Al 0.59 1.18 7.76; Ir 4.68 -1.15 -6.30; Al -2.13 -0.39 7.74; Al 0.59 -1.96 7.78; Ir -4.85 1.20 -6.32; N 1.50 -3.52 7.19; N -3.95 -0.39 7.19; N 4.22 1.19 7.19; Al 3.31 -0.39 7.75; Ir 7.39 0.41 -4.11; Al -2.13 2.75 7.78; Ir 0.60 -0.38 -8.52; N 4.22 -1.96 7.19; Al 6.93 -0.39 5.30; Ir -2.13 -0.37 -8.51; Ir -0.78 1.97 -8.53; Ir 6.03 1.20 -6.33; Al 0.59 4.32 7.75; Al 3.31 2.75 7.79; Ir 1.95 1.99 -8.53; Ir -0.77 -2.72 -8.53; Ir 3.31 -0.38 -8.51; Ir 1.94 -2.74 -8.52; Al -4.85 1.18 7.76; Ir -3.49 1.99 -8.53; Ir 0.59 4.33 -8.51; N 0.59 1.19 9.64; Ir -4.83 -0.38 -8.52; N -2.13 -0.38 9.63; Al 6.03 1.18 7.76; Ir 4.66 1.97 -8.52; N 0.59 -1.95 9.72; N 6.93 -0.39 7.19; N 3.31 -0.38 9.63; N -2.13 2.76 9.72; Al 1.51 -0.35 10.28; Al -1.21 1.16 10.28; Ir 6.04 -0.38 -8.52; Al -1.26 -1.95 10.28; N 0.59 4.33 9.63; N 3.31 2.76 9.72; Al 1.46 2.76 10.28; Ir -0.78 0.42 -10.72; N -4.85 1.19 9.64; Ir 1.94 0.39 -10.72; Ir 0.59 -1.95 -10.73; Al 1.51 -3.55 10.28; Al -3.92 -0.35 10.28; Ir 0.61 2.76 -10.72; Ir -2.11 -1.95 -10.72; Al 4.23 1.16 10.28; Al 4.18 -1.95 10.28; Ir -3.49 0.39 -10.72; Ir -2.13 2.76 -10.73; Ir 3.33 -1.95 -10.72; N 6.03 1.19 9.64; Ir 3.31 2.76 -10.73; Ir 4.66 0.42 -10.72; Ir -6.22 0.42 -10.72; Al 6.95 -0.35 10.28; Ir 7.38 0.39 -10.72"}, "run_times": ["relaxations with the learned potential PET-MAD, which propose the guest's sites, 3 runs (108 to 141 atoms): 80 to 566 s each on 16 vCPUs (AMD EPYC).", "r²SCAN relaxation, 17 runs (108 to 142 atoms): 135 to 840 s each on 8 vCPUs (AMD EPYC, Intel Xeon).", "r²SCAN single point, with a search for lower electronic states, in the DFT code, 8 runs (108 to 142 atoms): 302 to 1,077 s each on 16 vCPUs (AMD EPYC, Intel Xeon).", "r²SCAN single point, with a search for lower electronic states, in the DFT code, 6 runs (108 to 142 atoms): 42 to 128 s each on one H200.", "PBEsol stresses of the perfect crystal, for its lattice, in the DFT code (1 atoms): 5 s on 16 vCPUs (AMD EPYC).", "PBEsol single point, with a search for lower electronic states, in the DFT code, 7 runs (108 to 142 atoms): 21 to 83 s each on one H200.", "RPBE stresses of the perfect crystal, for its lattice, in the DFT code (1 atoms): 5 s on 16 vCPUs (AMD EPYC).", "RPBE single point, with a search for lower electronic states, in the DFT code (109 atoms): 26 s on one H100.", "RPBE single point, with a search for lower electronic states, in the DFT code, 6 runs (108 to 142 atoms): 22 to 82 s each on one H200.", "PBEsol single point, with a search for lower electronic states, in the DFT code (141 atoms): 329 s on 16 vCPUs (Intel Xeon).", "RPBE single point, with a search for lower electronic states, in the DFT code (141 atoms): 339 s on 16 vCPUs (AMD EPYC).", "r²SCAN relaxation (141 atoms): 1,514 s on 16 vCPUs (Intel Xeon).", "r²SCAN relaxation, 11 runs (141 to 142 atoms): 34 to 95 s each on one H200."]}